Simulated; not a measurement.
{"formula": "Ti3Ni4Bi2Sb2", "space_group": "I-42m", "property": "lattice thermal conductivity", "of": {"temperature_K": 600}, "method": {"name": "the phonons' Boltzmann equation with three-phonon, four-phonon and isotope scattering, and wave-like tunnelling between branches, on forces from r²SCAN", "program": "The DFT code, phono3py 4.13 and FourPhonon 1.3, with our own scripts for the force constants", "known_error": "In our test of r²SCAN near 300 K on 44 crystals that are bonded in three dimensions, it lay typically 13% above single crystals' measured values and 50% above polycrystals', and one in ten was off by a factor of 2."}, "notes": ["The crystal is taken as perfectly ordered, and any mixing of its elements on one kind of site, as in a solid solution, would usually lower the conductivity, and greatly if their masses differ widely.", "The conductivity is a mean over directions, for the perfect lattice as it is at 0 K, whether or not that survives to this temperature.", "The force constants were fitted to the forces in 126 randomly displaced supercells, with Born charges found by perturbation theory with r²SCAN.", "The strongest bonds set the cubic forces' share, which says little of a loosely held atom.", "The carriers' medians are weighted by the heat that each mode carries, and that of the free path needn't be the product of the other two. These medians follow whichever modes still carry the heat, so more scattering can raise them.", "Branches are counted from the lowest at each wavevector.", "The phonons' mesh has 810 wavevectors, and a listed mode's share of the heat is that of all its equivalent wavevectors together. The modes nearest Γ also stand for the longer waves that the mesh misses, so their shares, and those of the lowest frequencies, depend on the mesh.", "Tunnelling between branches is in the conductivity, and is left out of the shares of the heat and of the medians.", "Wavevectors q are in the reciprocal axes of the conventional cell.", "The vibrations are calculated without spin–orbit coupling, which can shift them with such heavy atoms."], "caution": "The crystal's structure or ground state is in some doubt; see the notes after the results.", "values": {"conductivity_W_per_m_K": 3.9, "conductivity_by_axis_W_per_m_K": {"a": 4.0, "b": 4.0, "c": 3.7}, "isotopically_pure_conductivity_W_per_m_K": 3.9, "conductivity_in_100_nm_grains_W_per_m_K": 2.4, "conductivity_by_axis_within_one_100_nm_grain_W_per_m_K": {"a": 2.5, "b": 2.5, "c": 2.2}, "frequency_below_which_heat_is_carried_in_100_nm_grains_cm-1": {"50%": 56, "90%": 133}, "percent_of_heat_by_the_lowest_three_branches_in_100_nm_grains": 72, "lattice_thermal_diffusivity_mm2_per_s": 1.8, "isochoric_heat_capacity_MJ_per_m3_K": 2.15, "heat_carriers": {"median_free_path_nm": 50, "median_speed_km_per_s": 2.5, "median_lifetime_ps": 21, "percent_of_heat_capacity_that_carries_half_the_heat": 0.66}, "frequency_below_which_heat_is_carried_cm-1": {"50%": 45, "90%": 103}, "percent_of_heat_by_frequency_cm-1": {"0 to 20": 12, "20 to 40": 34, "40 to 60": 25, "60 to 80": 11, "80 to 100": 8, "100 to 120": 4, "120 to 140": 2, "140 to 160": 1, "over 160": 4}, "percent_of_heat_by_branch": {"1": 24, "2": 31, "3": 28, "4": 2, "5": 4, "6": 1, "7 to 33": 11}, "modes_that_carry_the_most_heat": [{"branch": 3, "at": "q = (1/9, 0, 1/5)", "equivalent_wavevectors": 8, "frequency_cm-1": 40, "speed_km_per_s": 4.5, "lifetime_ps": 28, "percent_of_heat": 4.7}, {"branch": 3, "at": "q = (1/9, 0, 0)", "equivalent_wavevectors": 4, "frequency_cm-1": 30, "speed_km_per_s": 4.7, "lifetime_ps": 38, "percent_of_heat": 4.2}, {"branch": 2, "at": "q = (1/9, 0, 0)", "equivalent_wavevectors": 4, "frequency_cm-1": 17, "speed_km_per_s": 2.7, "lifetime_ps": 110, "percent_of_heat": 4.0}, {"branch": 1, "at": "q = (1/9, 0, 0)", "equivalent_wavevectors": 4, "frequency_cm-1": 17, "speed_km_per_s": 2.6, "lifetime_ps": 110, "percent_of_heat": 3.8}, {"branch": 3, "at": "q = (1/9, 1/9, 1/5)", "equivalent_wavevectors": 8, "frequency_cm-1": 50, "speed_km_per_s": 4.3, "lifetime_ps": 24, "percent_of_heat": 3.3}, {"branch": 2, "at": "q = (1/9, 0, 1/5)", "equivalent_wavevectors": 8, "frequency_cm-1": 23, "speed_km_per_s": 2.7, "lifetime_ps": 50, "percent_of_heat": 3.0}, {"branch": 3, "at": "q = (0, 0, 1/5)", "equivalent_wavevectors": 2, "frequency_cm-1": 27, "speed_km_per_s": 4.7, "lifetime_ps": 53, "percent_of_heat": 2.6}, {"branch": 3, "at": "q = (1/9, 1/9, 0)", "equivalent_wavevectors": 4, "frequency_cm-1": 42, "speed_km_per_s": 4.4, "lifetime_ps": 30, "percent_of_heat": 2.4}], "heat_capacity_weighted_anharmonic_linewidth_percent_of_frequency": 1.2, "cubic_forces_at_classical_thermal_displacements_percent_of_harmonic": 21, "four_phonon_percent_of_heat_carrying_phonons_scattering": 5, "tunnelling_percent_of_conductivity": 4}, "structure": {"cell": {"a": 5.929, "c": 11.845}, "sites": [["Ti", "2a", 0, 0, 0], ["Ti", "4d", 0, 0.5, 0.25], ["Ni", "8i", 0.2351, 0.2351, 0.134], ["Bi", "4c", 0, 0.5, 0], ["Sb", "4e", 0, 0, 0.2635]], "relaxed_in": "r²SCAN", "starting_structure": "a calculated one from the Open Quantum Materials Database"}, "ground_state": {"method": "r²SCAN", "program": "dft", "energy_above_hull_meV_per_atom": 0, "magnetic_order": "none"}, "notes_on_the_results": {"notes": ["The conductivity would be 5% higher without four-phonon scattering, and unchanged in the relaxation-time approximation.", "Our own correction for the longest sound waves, which phono3py's mesh samples poorly, gives 14% of the conductivity.", "The grains' walls are taken to scatter every phonon. The conductivity in grains includes 0.15 W/(m K) of tunnelling, which was calculated again with the walls' scattering added to the modes' widths. The values by axis within one grain include tunnelling.", "Tunnelling isn't calculated again for the mean values without four-phonon scattering and with one isotope of each element, but is held at 0.15 W/(m K).", "By the fitted force constants, the lowest optical mode at Γ is 83 cm⁻¹, moving the atoms mostly perpendicular to c, with 82% of its kinetic energy on Bi; and the lowest mode of the waves that double the cell, at q = (1/2, 1/2, 0), is 53 cm⁻¹, moving the atoms mostly perpendicular to c, with 89% of its kinetic energy on Bi. A mode can be low because its atoms are heavy, so these shares needn't show which atom is held most loosely.", "A separate calculation of its harmonic spectrum, by frozen waves, found no imaginary mode at its own wavevectors.", "The remaining notes are on the crystal's structure and ground state.", "Without spin–orbit coupling, a narrow gap in r²SCAN of a compound of Sb, Te, Hg or Tl can be too wide as well as too narrow."]}, "run_times": {"this_property": ["Drawing of randomly displaced supercells: 1 s on 4 vCPUs (Intel Xeon).", "r²SCAN single point, 104 runs: from 11 s (44 atoms, 2×2×2 k-mesh) to 43 s (55 atoms, 16 k-points) on 16 vCPUs (AMD EPYC), summing to 34 min.", "r²SCAN single point, 26 runs (33 atoms): from 26 s (9 k-points) to 55 s (12 k-points) on 4 vCPUs (AMD EPYC), summing to 17 min.", "r²SCAN DFPT permittivity and Born charges with their ground state (11 atoms, 147 k-points, further k-points of its own for the field's response): 29 s on 16 vCPUs (AMD EPYC).", "phono3py and FourPhonon, phonon Boltzmann transport with three-phonon scattering and randomly sampled four-phonon processes, after a fit of force constants to given forces (11 atoms, 810 three-phonon q-points): 3.4 min on 16 vCPUs (AMD EPYC).", "Together these used 11 vCPU-hours."]}}